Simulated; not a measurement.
{"formula": "OsGe2", "space_group": "C2/m", "property": "relaxed structure and ground state", "method": {"name": "r²SCAN", "program": "dft", "spin_orbit_shift_from": {"band gap": "r²SCAN+SOC", "formation energy": "r²SCAN+SOC"}, "in_general": "The crystal is relaxed with density functional theory in a plane-wave PAW code, using r²SCAN, a meta-GGA functional, with spin. DFT starts from a learned potential's guess (PET-MAD or PET-OMat) where that lies near the starting structure, and from the starting structure too where the guess goes far. A few collinear magnetic orders are tried wherever a moment survives, and the relaxation keeps the starting symmetry unless such an order lowers it. All this is at 0 K, for perfectly ordered crystals, without zero-point energy, spin–orbit coupling, a Hubbard U or long-range dispersion forces."}, "structure": {"cell": {"a": 8.995, "b": 3.112, "c": 7.711, "beta": 119.2}, "sites": [["Os", "4i", 0.1545, 0, 0.2012], ["Ge", "4i", 0.144, 0, 0.5321], ["Ge", "4i", 0.3987, 0, 0.1085]], "relaxed_in": "r²SCAN", "starting_structure": "a calculated one from the Materials Project", "before_relaxation": {"space_group": "C2/m", "cell": {"a": 9.001, "b": 3.114, "c": 7.716, "beta": 119.21}, "sites": [["Os", "4i", 0.1547, 0, 0.2014], ["Ge", "4i", 0.1439, 0, 0.532], ["Ge", "4i", 0.3987, 0, 0.1086]]}}, "values": {"volume_Å3_per_atom": 15.7, "density_g_per_cm3": 11.83, "formation_energy_eV_per_atom": -0.058, "cohesive_energy_eV_per_atom": 5.35, "band_gap_eV": 0.0, "formation_energy_with_spin_orbit_eV_per_atom": -0.04, "band_gap_with_spin_orbit_eV": 0.0, "magnetic_order": "none"}, "notes_on_the_results": {"notes": ["Relaxed OsGe₂: space group C2/m, 6 atoms in the primitive cell, 15.70 Å³ per atom, 11.83 g/cm³", "Neighbours: Os has 8 Ge at 2.51 to 2.69 Å and 3 Os (1 at 2.99 and 2 at 3.11 Å). Ge1 has 3 Ge (1 at 2.39 and 2 at 2.69 Å) and 3 Os (2 at 2.51 and 1 at 2.60 Å). Ge2 has 5 Os (2 at 2.57, 1 at 2.62 and 2 at 2.69 Å) and 3 Ge (2 at 2.83 and 1 at 3.02 Å).", "Formation energy: −0.058 eV per atom, from hcp Os (space group P6_3/mmc) and Ge (space group Fd-3m).", "Magnetism: no moments. No lower state came from starting with parallel spins.", "Band gap (r²SCAN): none, as the valence and conduction bands overlap, by at least 0.08 eV. The density of states at the Fermi level, averaged over about 0.1 eV, is 0.09 per eV per atom.", "Band gap in r²SCAN, with spin–orbit coupling: none, as the valence and conduction bands overlap by at least 0.07 eV. Without it there is none, as they overlap by at least 0.08 eV. The two overlaps come from different k-points, so a change in them needn't all be the coupling's. The coupling lowers the density of states at the Fermi level by 0.02 per eV per atom, to 0.07.", "In r²SCAN the coupling raises the formation energy by 0.018 eV per atom, to −0.040."]}, "run_times": {"this_calculation": ["r²SCAN single point, 5 runs (6 atoms): from 8 s (400 k-points, light settings) to 24 s (1,080 k-points) on 4 vCPUs (AMD EPYC), summing to 74 s.", "r²SCAN relaxation (6 atoms, 450 k-points, 6 steps): 8 s on 16 vCPUs (AMD EPYC).", "r²SCAN single point with band energies, 2 runs (6 atoms, 525 k-points): 12 s (bands at 637 k-points) and 21 s (bands at 2,243 k-points) on 16 vCPUs (AMD EPYC).", "r²SCAN single point with band energies, 2 runs (6 atoms, 525 k-points): 10 s (bands at 15 k-points) and 11 s (bands at 23 k-points) on 4 vCPUs (AMD EPYC).", "r²SCAN single point with density of states (6 atoms, 225 k-points, 1,800-point k-mesh for the density of states): 8 s on 16 vCPUs (AMD EPYC).", "r²SCAN+SOC single point with density of states (6 atoms, 225 k-points, 1,800-point k-mesh for the density of states): 69 s on 16 vCPUs (AMD EPYC).", "r²SCAN+SOC single point with band energies (6 atoms, 225 k-points, bands at 13 k-points): 8 s on 16 vCPUs (AMD EPYC).", "Together these used 40 vCPU-minutes."]}}